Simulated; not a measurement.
{"formula": "RbCdSnBr5", "space_group": "C2/c", "property": "Bader charges", "method": {"name": "r²SCAN+rVV10, with Bader's analysis of the density", "program": "our DFT code", "known_error": "In our tests on over 100 crystals, our DFT code's and VASP's mean charges of an element differed by 0.01 e in the median, and by about 0.3 e at most, in perchlorates, where our DFT code's match a calculation with all the electrons."}, "notes": ["A Bader charge is not an oxidation state: in a salt it's usually smaller, and in an alloy it also counts how the atoms share the space.", "Our own script averages the atoms' charges, and gives any maximum of the density on a bond between two like atoms of a non-metal or metalloid to those atoms.", "The values leave out spin–orbit coupling.", "The remaining notes are on the crystal's structure and ground state.", "The gap of a halide in r²SCAN+rVV10 is typically 25 to 35% too narrow, by our tests."], "values": {"mean_charges_e": {"Rb": 0.87, "Cd": 1.03, "Sn": 1.21, "Br": -0.62}, "mean_basin_volumes_Å3": {"Rb": 30.1, "Cd": 21.6, "Sn": 23.8, "Br": 42.5}}, "structure": {"cell": {"a": 9.521, "b": 12.897, "c": 10.382, "beta": 112.81}, "sites": [["Rb", "4e", 0, 0.3539, 0.25], ["Cd", "4e", 0, 0.6834, 0.25], ["Sn", "4a", 0, 0, 0], ["Br", "4e", 0, 0.0934, 0.25], ["Br", "8f", 0.1269, 0.21, 0.6122], ["Br", "8f", 0.18, 0.4333, 0.9559]], "relaxed_in": "r²SCAN+rVV10", "starting_structure": "a calculated one from the Alexandria database"}, "ground_state": {"method": "r²SCAN+rVV10", "program": "our DFT code", "energy_above_hull_meV_per_atom": 77, "magnetic_order": "none"}, "run_times": {"this_property": ["Our DFT code, r²SCAN+rVV10 single point with Bader charges (16 atoms, 84 k-points): 20 s on 16 vCPUs (Intel Xeon)."]}}